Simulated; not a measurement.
{"formula": "C10H18N8NiO2", "space_group": "P-1", "property": "electric field gradients and quadrupole couplings", "method": {"name": "r²SCAN+rVV10", "program": "our DFT code", "known_error": "In our tests on 74 crystals, 83 quadrupole couplings of various elements lay typically 10% from the measured ones, and within 25% four times in five, though small ones can be far off."}, "notes": ["The gradients are for atoms at rest. Vzz is the tensor's principal value of largest size. A coupling is the size of eQVzz/h, for the isotope's tabulated quadrupole moment Q (Stone, IAEA, INDC(NDS)-0833, 2021). A site's number counts its element's sites in the structure's order.", "The gradient at Ni is less sure than the known error says. In our repeats of gradients over 0.3 × 10²¹ V/m² that passed our other checks, our DFT code's and VASP's sizes differed by over a quarter at 17 of 48 sites of Ni and 12 of 44 of Ir, against 4% of all others.", "Our tests had no ²H, and no ¹⁴N in a molecule. Where water or a CH₃, NH₃ or NH₄ group turns, a measured coupling is an average, and can be far smaller."], "caution": "Some of these results are doubtful; see the notes after them.", "values": {"sites": {"Ni": {"Vzz_1e21_V_per_m2": 9.26, "asymmetry": 0.86, "isotope": "61Ni", "quadrupole_coupling_size_MHz": 36.3, "highest_NQR_line_MHz": 20.3}, "C1": {"Vzz_1e21_V_per_m2": 0.99, "asymmetry": 0.96}, "C2": {"Vzz_1e21_V_per_m2": 0.98, "asymmetry": 0.85}, "C3": {"Vzz_1e21_V_per_m2": 3.37, "asymmetry": 0.12}, "C4": {"Vzz_1e21_V_per_m2": 2.02, "asymmetry": 0.29}, "C5": {"Vzz_1e21_V_per_m2": 3.36, "asymmetry": 0.09}, "O": {"Vzz_1e21_V_per_m2": -21.2, "asymmetry": 0.68, "isotope": "17O", "quadrupole_coupling_size_MHz": 13.1, "highest_NQR_line_MHz": 3.66}, "N1": {"Vzz_1e21_V_per_m2": -6.43, "asymmetry": 0.13, "Vzz_axis": "at 63° to its shortest bond (to O)", "isotope": "14N", "quadrupole_coupling_size_MHz": 3.18, "highest_NQR_line_MHz": 2.48}, "N2": {"Vzz_1e21_V_per_m2": 4.66, "asymmetry": 0.71, "Vzz_axis": "at 40° to the line to its nearest atom, an H", "isotope": "14N", "quadrupole_coupling_size_MHz": 2.3, "highest_NQR_line_MHz": 2.14}, "N3": {"Vzz_1e21_V_per_m2": 7.22, "asymmetry": 0.93, "Vzz_axis": "at 27° to its shortest bond (to N)", "isotope": "14N", "quadrupole_coupling_size_MHz": 3.57, "highest_NQR_line_MHz": 3.51}, "N4": {"Vzz_1e21_V_per_m2": -8.73, "asymmetry": 0.05, "Vzz_axis": "at 88° to its shortest bond (to C)", "isotope": "14N", "quadrupole_coupling_size_MHz": 4.32, "highest_NQR_line_MHz": 3.29}, "H1": {"Vzz_1e21_V_per_m2": 2.82, "asymmetry": 0.02, "isotope": "2H", "quadrupole_coupling_size_MHz": 0.195, "highest_NQR_line_MHz": 0.147}, "H2": {"Vzz_1e21_V_per_m2": 2.73, "asymmetry": 0.02, "isotope": "2H", "quadrupole_coupling_size_MHz": 0.189, "highest_NQR_line_MHz": 0.142}, "H3": {"Vzz_1e21_V_per_m2": 2.83, "asymmetry": 0.01, "isotope": "2H", "quadrupole_coupling_size_MHz": 0.195, "highest_NQR_line_MHz": 0.147}, "H4": {"Vzz_1e21_V_per_m2": 3.49, "asymmetry": 0.1, "isotope": "2H", "quadrupole_coupling_size_MHz": 0.241, "highest_NQR_line_MHz": 0.187}, "H5": {"Vzz_1e21_V_per_m2": 2.67, "asymmetry": 0.06, "isotope": "2H", "quadrupole_coupling_size_MHz": 0.184, "highest_NQR_line_MHz": 0.141}, "H6": {"Vzz_1e21_V_per_m2": 2.68, "asymmetry": 0.02, "isotope": "2H", "quadrupole_coupling_size_MHz": 0.185, "highest_NQR_line_MHz": 0.14}, "H7": {"Vzz_1e21_V_per_m2": 2.68, "asymmetry": 0.06, "isotope": "2H", "quadrupole_coupling_size_MHz": 0.185, "highest_NQR_line_MHz": 0.142}, "H8": {"Vzz_1e21_V_per_m2": 2.71, "asymmetry": 0.05, "isotope": "2H", "quadrupole_coupling_size_MHz": 0.187, "highest_NQR_line_MHz": 0.143}, "H9": {"Vzz_1e21_V_per_m2": 2.69, "asymmetry": 0.06, "isotope": "2H", "quadrupole_coupling_size_MHz": 0.186, "highest_NQR_line_MHz": 0.142}}}, "structure": {"cell": {"a": 6.601, "b": 6.716, "c": 7.728, "alpha": 74.09, "beta": 82, "gamma": 80.77}, "sites": [["Ni", "1a", 0, 0, 0], ["C", "2i", 0.1302, 0.2451, 0.3849], ["C", "2i", 0.2614, 0.4045, 0.405], ["C", "2i", 0.2875, 0.0682, 0.3416], ["C", "2i", 0.3689, 0.9141, 0.8337], ["C", "2i", 0.4484, 0.3885, 0.267], ["O", "2i", 0.1615, 0.3692, 0.92], ["N", "2i", 0.1932, 0.1864, 0.9089], ["N", "2i", 0.2048, 0.8231, 0.9121], ["N", "2i", 0.3697, 0.1213, 0.8311], ["N", "2i", 0.4642, 0.1755, 0.2479], ["H", "2i", 0.0287, 0.189, 0.507], ["H", "2i", 0.0364, 0.3141, 0.2726], ["H", "2i", 0.1795, 0.5626, 0.378], ["H", "2i", 0.2023, 0.6713, 0.9159], ["H", "2i", 0.2334, 0.9878, 0.2549], ["H", "2i", 0.3103, 0.3623, 0.5411], ["H", "2i", 0.3329, 0.9509, 0.4642], ["H", "2i", 0.4268, 0.5016, 0.1369], ["H", "2i", 0.4093, 0.5868, 0.6891]], "relaxed_in": "r²SCAN+rVV10", "starting_structure": "a measured one from the Crystallography Open Database"}, "ground_state": {"method": "r²SCAN+rVV10", "program": "our DFT code", "energy_above_hull_meV_per_atom": 242, "magnetic_order": "none"}, "notes_on_the_results": {"notes": ["By Löwdin's projections, N1's p orbital along the axis of Vzz holds 1.35 electrons, and the two across it 1.06 each on average; N3's p orbital along the axis of Vzz holds 1.00 electrons, and the two across it 1.41 each on average; N4's p orbital along the axis of Vzz holds 1.57 electrons, and the two across it 1.17 each on average. These counts move charge from anions to cations, so they compare only between sites with like neighbours, and to about 0.03 electron. In our tests such counts followed large changes of a gradient, but not always those of about 10%.", "Where the asymmetry is near 1, Vzz's sign and axis say little.", "The remaining notes are on the crystal's structure and ground state.", "In our tests on crystals of molecules, so narrow a gap in r²SCAN+rVV10 was typically 40 to 50% narrower than HSE06's."]}, "run_times": {"this_property": ["Our DFT code, r²SCAN+rVV10 single point with electric field gradients (39 atoms, 140 k-points): 16 s on 16 vCPUs (AMD EPYC).", "Our DFT code, r²SCAN+rVV10 single point (39 atoms, 140 k-points): 24 s on 16 vCPUs (AMD EPYC).", "Together these used 11 vCPU-minutes."]}}